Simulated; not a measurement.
{"formula": "HfOsSi", "space_group": "Ima2", "property": "orbital make-up of the electronic states", "method": {"name": "r²SCAN, with Löwdin's projections of the states", "program": "our DFT code", "known_error": "In our tests on 61 crystals, our DFT code and VASP agreed within 0.05 eV on a centre and 1 point on a share nine times in ten, but another choice of orbitals often changes a share by 10 to 60% of itself, and typically moves a centre by 0.1 eV, or by 0.3 for an early metal's d and 0.7 for a metal's p."}, "notes": ["Our DFT code projects the states on free atoms' orbitals, made orthogonal by Löwdin's method, and our own script averages over energy, so counts and shares are approximate.", "A shell's centre is the mean energy of the middle 80% of its filled states, over all its element's atoms, and its marks are the means around their 10% and 90% points. Its count includes its share of the bonds, so a formally empty shell has one too.", "Energies are from the Fermi level, and states are counted down to −12 eV, or −17 for Hf 5d and Si 3p. A shell may have gaps between its marks, so its centre is a mean and needn't be a level. Weight in a distant band can pull a mark far out, and the centre too.", "Densities of states are of both spins, and are converged to about 5%, except beside narrow peaks and in dips. Those at the Fermi level are averaged over about 0.1 eV, so beside a steep edge they take in its tail.", "The rest of the states lies in shells that aren't named, such as most elements' outer s, or in no orbital, as between the atoms. Most metals' empty p shells aren't projected on, so their neighbours' counts and shares take in part of that weight.", "These states are calculated without spin–orbit coupling, which would split Hf 5d and Os 5d."], "values": {"filled_shells": {"Hf 5d": {"electrons_per_atom": 3.1, "centre_eV": -3.2, "lower_mark_eV": -7.5, "upper_mark_eV": -0.9}, "Os 5d": {"electrons_per_atom": 7.1, "centre_eV": -3.04, "lower_mark_eV": -5.8, "upper_mark_eV": -1.0}, "Si 3p": {"electrons_per_atom": 2.9, "centre_eV": -4.21, "lower_mark_eV": -6.7, "upper_mark_eV": -1.5}}, "states_at_the_fermi_level_per_eV_per_atom": 0.26, "mean_states_per_eV_per_atom_in_ranges_from_the_fermi_level": {"−1.5 to 0 eV": 0.53, "−0.3 to 0 eV": 0.39, "0 to 0.3 eV": 0.23, "0 to 1.5 eV": 0.44}, "shares_at_the_fermi_level_percent": {"Os 5d": 48, "Hf 5d": 32, "Si 3p": 11, "the rest": 9}, "states_at_the_fermi_level_per_eV_per_atom_of_its_element": {"Hf 5d": 0.24, "Os 5d": 0.36, "Si 3p": 0.088}}, "structure": {"cell": {"a": 7.383, "b": 11.429, "c": 6.633}, "sites": [["Hf", "4b", 0.25, 0.0032, 0], ["Hf", "4b", 0.25, 0.2201, 0.3556], ["Hf", "4b", 0.25, 0.6976, 0.8781], ["Os", "4a", 0, 0, 0.3337], ["Os", "8c", 0.0271, 0.6243, 0.2049], ["Si", "4b", 0.25, 0.0252, 0.5888], ["Si", "8c", 0.0063, 0.6674, 0.5789]], "relaxed_in": "r²SCAN", "starting_structure": "a calculated one from the Materials Project"}, "ground_state": {"method": "r²SCAN", "program": "our DFT code", "energy_above_hull_meV_per_atom": 0, "magnetic_order": "none"}, "notes_on_the_results": {"notes": ["Within 1.5 eV of the Fermi level the density of states, per eV and atom and averaged over about 0.1 eV, is highest (0.95) at the lower end of that range. Within 1.5 eV of the Fermi level it is lowest (0.22) at +0.10 eV."]}, "run_times": {"this_property": ["Our DFT code, r²SCAN single point with density of states (18 atoms, 6×6×6 k-mesh, 12×12×12 k-mesh for the density of states): 2.9 min on 16 vCPUs (AMD EPYC)."]}}